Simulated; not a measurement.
{"formula": "K3Ni2Cl7", "space_group": "I4/mmm", "property": "refractive index and optical absorption", "method": {"name": "r²SCAN+U by independent particles, moved to HSE06's gap, without excitons, local fields, phonons or spin–orbit coupling", "program": "dft", "known_error": "We have no test on magnets, and in our tests on 54 other crystals with direct gaps over 1.2 eV, it missed the refractive index measured below the gap by 3% on average."}, "notes": ["In a magnet one shift for all transitions is crude, and those within an ion's own shell, which colour many such crystals, are missing.", "The onsets share the error of HSE06's gap. In our tests on 44 magnetic insulators of 3d metals, HSE06 missed the measured gap, mostly an edge of absorption, by 0.7 eV on average, and was usually too wide.", "The remaining notes are on the crystal's structure and ground state.", "In our tests on five chlorides and bromides, the gap in r²SCAN with a U was up to 1.5 eV too narrow.", "r²SCAN+U can choose the wrong magnetic order, or give one to a crystal that really has none."], "structure": {"cell": {"a": 4.831, "c": 24.98}, "sites": [["K", "2a", 0, 0, 0], ["K", "4e", 0, 0, 0.1812], ["Ni", "4e", 0, 0, 0.4017], ["Cl", "2b", 0, 0, 0.5], ["Cl", "4e", 0, 0, 0.3065], ["Cl", "8g", 0, 0.5, 0.0952]], "relaxed_in": "r²SCAN+U (U = 2.4 eV on Ni)", "starting_structure": "a calculated one from the Alexandria database"}, "values": {"refractive_index_at_long_wavelengths": 1.76, "electronic_permittivity": 3.08, "refractive_index_at_589_nm": 1.8, "refractive_index_at_589_nm_by_polarisation": {"across c": 1.8, "along c": 1.78}, "birefringence_at_long_wavelengths": 0.013, "birefringence_at_589_nm": 0.018, "abbe_number": 25, "onset_of_direct_absorption_at_1_per_μm_eV": 4.17, "onset_above_band_gap_eV": 0.32, "onset_of_direct_absorption_at_10_per_μm_eV": 4.31, "direct_absorption_at_589_nm_per_μm": 0, "efficiency_of_an_ideal_solar_cell_0.5_μm_thick_by_direct_absorption_percent": 0.0}, "ground_state": {"method": "r²SCAN+U", "program": "dft", "energy_above_hull_meV_per_atom": 21, "magnetic_order": "antiferromagnetic"}, "notes_on_the_results": {"notes": ["Every transition is moved up by 1.02 eV, which makes the least direct gap 3.89 eV, as in HSE06. The band gap in HSE06 is 3.85 eV, and without phonons nothing is absorbed between the two.", "The transition across r²SCAN+U's least direct gap is weak: its Kane energy 2|p|²/m is 0.02 eV, as a mean over polarisations (0.03 across c and 0.01 along c). Several states lie at each end, and the Kane energy is summed over those at one end. The first transition at that point whose mean Kane energy is 1 eV or more lies 2.76 eV higher.", "The polarisations' onsets lie close together: their spread, from where one reaches 1 per μm to where all do, is 0.01 eV.", "Up to 11 eV, the mean ε₂, smoothed by 0.1 eV, has peaks of 2.6 at 4.5 eV, 1.1 at 5.7 eV and 1.1 at 6.5 eV."]}, "run_times": {"this_property": ["HSE06 single point with band energies (24 atoms, 15 k-points, bands at 5 k-points, spin-polarised): 93 s on 16 vCPUs (Intel Xeon).", "r²SCAN+U single point with independent-particle optics (24 atoms, 72 k-points, 239 bands, k·p interpolation between the k-points, spin-polarised): 2.5 min on 16 vCPUs (Intel Xeon).", "r²SCAN+U single point with independent-particle optics (24 atoms, 72 k-points, 1 k-point for the optics, 68 empty bands, spin-polarised): 52 s on 16 vCPUs (Intel Xeon).", "Together these used 79 vCPU-minutes."]}}